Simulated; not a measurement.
{"formula": "Ni2VGa", "space_group": "Fm-3m", "property": "relaxed structure and ground state", "method": {"name": "RPBE", "program": "dft", "in_general": "The crystal is relaxed with density functional theory in a plane-wave PAW code, using RPBE, a GGA functional, with spin. DFT starts from a learned potential's guess (PET-MAD or PET-OMat) where that lies near the starting structure, and from the starting structure too where the guess goes far. A few collinear magnetic orders are tried wherever a moment survives, and the relaxation keeps the starting symmetry unless such an order lowers it. All this is at 0 K, for perfectly ordered crystals, without zero-point energy, spin–orbit coupling, a Hubbard U or long-range dispersion forces."}, "values": {"volume_Å3_per_atom": 12.53, "density_g_per_cm3": 7.89, "formation_energy_eV_per_atom": -0.271, "band_gap_eV": 0.0, "magnetic_order": "none"}, "structure": {"cell": {"a": 5.853}, "sites": [["Ni", "8c", 0.25, 0.25, 0.25], ["V", "4a", 0, 0, 0], ["Ga", "4b", 0.5, 0.5, 0.5]], "relaxed_in": "RPBE", "starting_structure": "a measured one from the Crystallography Open Database", "before_relaxation": {"space_group": "Fm-3m", "cell": {"a": 5.806}, "sites": [["Ni", "8c", 0.25, 0.25, 0.25], ["V", "4a", 0, 0, 0], ["Ga", "4b", 0.5, 0.5, 0.5]]}}, "measured": ["Measured at an unlisted temperature: a = 5.806 Å (Dopovidi Akademii Nauk Ukrains'koi RSR, page 1329, 1962; COD 1522462). The relaxed volume is 2.5% larger."], "notes_on_the_results": {"notes": ["Relaxed Ni₂VGa: space group Fm-3m, 4 atoms in the primitive cell, 12.53 Å³ per atom, 7.89 g/cm³", "Neighbours: Ni has 4 Ga at 2.53 Å, 4 V at 2.53 Å and 6 Ni at 2.93 Å. V has 8 Ni at 2.53 Å and 6 Ga at 2.93 Å. Ga has 8 Ni at 2.53 Å and 6 V at 2.93 Å.", "Formation energy: −0.271 eV per atom, from ferromagnetic fcc Ni (space group Fm-3m), bcc V (space group Im-3m) and α-Ga (space group Cmce).", "Magnetism: no moments. No lower state came from starting with parallel or opposed spins.", "Band gap (RPBE): none, so it is a metal. The density of states at the Fermi level, averaged over about 0.1 eV, is 0.87 per eV per atom."]}, "run_times": {"this_calculation": ["RPBE single point, 13 runs: from 5 s (4 atoms, 6×6×6 k-mesh, spin-polarised) to 18 s (8 atoms, 432 k-points, spin-polarised, light settings) on 4 vCPUs (Intel Xeon), summing to 2.0 min.", "RPBE relaxation, 2 runs (4 atoms, 5 steps): 10 s (9×9×9 k-mesh) and 18 s (16×16×16 k-mesh) on 4 vCPUs (Intel Xeon).", "RPBE single point with band energies (4 atoms, 1,024 k-points, bands at 145 k-points): 12 s on 4 vCPUs (Intel Xeon).", "Together these used 11 vCPU-minutes."]}}